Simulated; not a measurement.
{"material": "amorphous Si₉₃Mg₇ oxynitride with 82% N", "family": "silicate glasses and oxynitrides", "design": {"base": "Si", "second": "Mg", "second_percent": 7, "third": null, "third_percent": 0, "fourth": null, "fourth_percent": 0, "nitrogen": 82}, "nominal_atomic_percent": {"Mg": 2.96, "N": 47.38, "O": 10.4, "Si": 39.26}, "method": "One cell of this glass, which learned potentials quenched from the melt and DFT then relaxed. One cell's values scatter about the glass's. Springs kept the hot anions from pairing. So fast a quench leaves more disorder than a real glass has, and the composition may really crystallise or unmix. VASP then calculated the cells in r²SCAN+rVV10 at one k-point, without spin. A learned potential proposes how the ions follow a strain or a field, and directions in which it slides are pinned. That can leave one cell's modulus a fifth too high. The moduli are Voigt's averages, an upper bound. Neighbours are counted within 1.32 times the cation's usual distance to its three nearest anions, and their means are over the cations. The mean bond length averages each kind of bond's median. The formation energy is from the elements' crystals and molecules, with no correction. The electrons' responses are plain r²SCAN's. The spectrum is of independent electrons on a finer mesh, with the empty bands raised by HSE06's shift. Tauc's line is fitted where α is 30,000 to 200,000 per cm, and no gap is given where it ends well below the cells' lowest transitions. The index is at 633 nm, from ε∞ in a finite field, with that spectrum's dispersion.", "check_against_measurements": {"summary": "Against measurements on dense films and bulk glasses of oxides and oxynitrides, this method's mean error, and its root-mean-square error in a change, were: density 1% low and 5% (45 cases); Young's modulus 18% low and 21% (29 cases); index 1% high and 3% (34 cases); dielectric constant κ 3% low and 37% (76 cases); Tauc gap 13% low and 23% (31 cases, and 1 with no value). Over amorphous materials of all sorts, they were 1% high and 2% for 50 bond lengths, and 1% high and 13% for 53 coordination numbers. No formation energy or thermal conductivity was compared.", "properties": {"density": {"bar": "met", "least_change_taken_as_resolved": "12%"}, "Young's modulus": {"bar": "missed, with an error in a change of 21% (23% among films), against a bar of 11% and 64% for predicting no change", "least_change_taken_as_resolved": "26%"}, "refractive index": {"bar": "missed, with an error in a change of 4.1% among films, against a bar of 3.5% and 19% for predicting no change", "least_change_taken_as_resolved": "7%"}, "dielectric constant κ": {"bar": "missed, with an error in a change of 37% (45% among films), against a bar of 15% and 90% for predicting no change", "least_change_taken_as_resolved": "45%"}, "Tauc gap": {"bar": "missed, with an error in a change of 23%, against a bar of 9% and 39% for predicting no change", "least_change_taken_as_resolved": "26%"}, "mean bond length": {"bar": "missed, with an error in a change of 2.7% among films, against a bar of 2% and 22% for predicting no change", "least_change_taken_as_resolved": "4%"}, "mean coordination number": {"bar": "missed, with an error in a change of 13% (15% among films), against a bar of 10% and 69% for predicting no change", "least_change_taken_as_resolved": "17%"}}}, "atoms_in_the_cell": {"Mg": 3, "N": 46, "O": 10, "Si": 38}, "density_g_per_cm3": 2.916, "youngs_modulus_gpa": 216.369, "mean_coordination": 4.073, "mean_bond_length_angstrom": 1.774, "formation_energy_ev_per_atom": -1.392, "bulk_modulus_gpa": 138.346, "shear_modulus_gpa": 87.292, "failures": [], "structure_from_the_learned_potential": {"cubic_cell_side_angstrom": 10.352, "positions_angstrom": {"Mg": [[0.254, 1.052, 2.14], [7.448, 1.838, 2.619], [4.702, 0.613, 7.907]], "N": [[7.89, 0.472, 8.806], [1.774, 8.569, 9.387], [2.25, 4.96, 1.21], [9.308, 1.562, 0.71], [0.114, 3.231, 6.186], [5.783, 2.128, 8.497], [3.988, 8.98, 3.771], [4.41, 6.667, 10.272], [2.845, 0.79, 9.861], [5.366, 6.639, 7.643], [4.604, 6.43, 5.018], [3.242, 6.767, 2.596], [4.593, 9.055, 8.908], [1.147, 3.926, 8.794], [7.393, 6.939, 5.764], [1.338, 2.118, 3.732], [9.006, 1.488, 4.074], [2.538, 10.171, 7.493], [2.637, 2.227, 7.326], [3.518, 3.241, 3.247], [0.097, 6.692, 2.651], [8.583, 8.71, 2.402], [6.432, 0.325, 4.121], [3.222, 0.767, 2.306], [7.859, 6.145, 1.385], [3.931, 4.323, 8.686], [2.333, 4.974, 6.397], [3.687, 0.888, 5.096], [0.265, 1.336, 8.535], [5.198, 4.993, 1.911], [0.735, 0.606, 5.75], [6.773, 8.525, 0.279], [3.028, 7.684, 6.986], [7.401, 3.334, 1.227], [9.503, 9.35, 9.915], [7.444, 2.02, 6.289], [1.249, 4.684, 3.82], [6.231, 3.13, 3.923], [8.45, 9.702, 5.886], [1.095, 9.178, 1.799], [6.147, 4.686, 9.727], [8.641, 3.101, 8.736], [5.565, 9.149, 6.294], [1.63, 2.606, 1.151], [3.894, 9.033, 0.934], [9.936, 4.382, 0.708]], "O": [[6.136, 4.479, 6.32], [10.285, 6.953, 0.114], [1.932, 6.975, 4.711], [10.146, 5.944, 5.828], [4.42, 2.64, 0.492], [0.347, 8.545, 6.956], [5.974, 7.543, 2.716], [0.162, 8.826, 4.337], [8.237, 4.44, 4.949], [7.562, 8.272, 8.05]], "Si": [[1.196, 4.047, 0.191], [8.77, 3.121, 0.284], [5.12, 8.242, 0.048], [3.738, 5.801, 1.278], [7.852, 9.181, 9.385], [10.211, 2.973, 7.985], [2.58, 3.926, 7.76], [4.608, 8.168, 7.433], [4.967, 5.664, 8.997], [1.789, 8.626, 7.671], [10.165, 9.509, 5.741], [10.123, 8.388, 2.831], [3.03, 1.675, 3.728], [2.375, 0.895, 6.184], [3.028, 9.403, 2.329], [7.368, 7.793, 1.798], [9.413, 0.692, 9.628], [9.592, 5.985, 1.252], [7.303, 8.603, 6.48], [1.653, 6.267, 3.234], [3.15, 9.464, 9.834], [5.14, 3.279, 9.474], [1.924, 1.151, 8.492], [7.4, 1.962, 8.078], [0.876, 4.643, 5.517], [6.963, 3.408, 5.38], [0.063, 1.948, 4.909], [5.869, 6.057, 6.125], [3.104, 1.756, 0.892], [1.892, 3.591, 2.673], [6.729, 4.85, 0.999], [8.621, 5.869, 5.463], [7.779, 0.748, 5.063], [5.017, 10.044, 4.727], [4.563, 7.385, 3.531], [5.053, 3.82, 3.081], [2.995, 6.46, 5.806], [0.475, 8.484, 0.162]]}}, "structure_relaxed_by_dft": {"cubic_cell_side_angstrom": 10.346, "positions_angstrom": {"Mg": [[0.268, 1.069, 2.148], [7.476, 1.833, 2.613], [4.714, 0.584, 7.852]], "N": [[7.885, 0.472, 8.805], [1.77, 8.559, 9.381], [2.252, 4.957, 1.197], [9.306, 1.562, 0.718], [0.111, 3.228, 6.182], [5.769, 2.107, 8.482], [3.985, 8.977, 3.769], [4.404, 6.659, 10.266], [2.803, 0.776, 9.875], [5.372, 6.632, 7.646], [4.6, 6.429, 5.028], [3.233, 6.753, 2.602], [4.591, 9.049, 8.907], [1.14, 3.936, 8.786], [7.375, 6.941, 5.756], [1.355, 2.126, 3.74], [9.015, 1.481, 4.058], [2.543, 10.159, 7.486], [2.632, 2.224, 7.331], [3.53, 3.252, 3.249], [0.086, 6.696, 2.655], [8.562, 8.724, 2.42], [6.432, 0.328, 4.123], [3.235, 0.772, 2.308], [7.853, 6.149, 1.394], [3.931, 4.317, 8.668], [2.327, 4.958, 6.389], [3.69, 0.89, 5.096], [0.257, 1.351, 8.532], [5.202, 4.996, 1.91], [0.737, 0.606, 5.743], [6.774, 8.512, 0.28], [3.029, 7.663, 6.995], [7.396, 3.337, 1.237], [9.498, 9.348, 9.909], [7.462, 2.021, 6.283], [1.24, 4.686, 3.807], [6.233, 3.109, 3.918], [8.451, 9.693, 5.874], [1.093, 9.171, 1.792], [6.142, 4.673, 9.722], [8.625, 3.093, 8.748], [5.557, 9.159, 6.296], [1.624, 2.611, 1.154], [3.895, 9.027, 0.938], [9.927, 4.385, 0.711]], "O": [[6.131, 4.465, 6.319], [10.28, 6.946, 0.118], [1.932, 6.973, 4.717], [10.137, 5.931, 5.815], [4.407, 2.631, 0.481], [0.352, 8.534, 6.948], [5.964, 7.54, 2.723], [0.172, 8.821, 4.329], [8.222, 4.45, 4.924], [7.552, 8.272, 8.046]], "Si": [[1.188, 4.049, 0.187], [8.762, 3.119, 0.293], [5.118, 8.231, 0.05], [3.738, 5.795, 1.278], [7.848, 9.177, 9.383], [10.192, 2.983, 7.98], [2.571, 3.92, 7.756], [4.609, 8.157, 7.432], [4.965, 5.655, 8.994], [1.791, 8.612, 7.666], [10.164, 9.506, 5.736], [10.108, 8.395, 2.828], [3.046, 1.684, 3.728], [2.375, 0.901, 6.181], [3.029, 9.402, 2.333], [7.358, 7.794, 1.809], [9.407, 0.698, 9.625], [9.582, 5.983, 1.259], [7.296, 8.603, 6.473], [1.642, 6.274, 3.243], [3.148, 9.456, 9.833], [5.134, 3.267, 9.459], [1.913, 1.141, 8.489], [7.392, 1.959, 8.07], [0.869, 4.638, 5.504], [6.964, 3.404, 5.372], [0.069, 1.948, 4.903], [5.87, 6.045, 6.129], [3.091, 1.753, 0.894], [1.906, 3.604, 2.665], [6.727, 4.851, 0.998], [8.616, 5.89, 5.41], [7.787, 0.749, 5.053], [5.016, 10.041, 4.721], [4.552, 7.376, 3.539], [5.068, 3.82, 3.077], [2.991, 6.446, 5.811], [0.476, 8.481, 0.161]]}}, "run_times": ["melt and quench on the learned potential PET-MAD-S 1.6, 6 runs (97 to 102 atoms): 2,793 to 3,723 s each on 4 vCPUs (AMD EPYC, Intel Xeon).", "r²SCAN+rVV10 relaxation in VASP, 6 runs (97 to 102 atoms): 196 to 398 s each on 16 vCPUs (AMD EPYC, Intel Xeon).", "r²SCAN response to a field in VASP, 4 runs (97 to 102 atoms): 369 to 838 s each on 16 vCPUs (AMD EPYC, Intel Xeon).", "r²SCAN+rVV10 force constants in VASP, 4 runs (97 to 102 atoms): 339 to 424 s each on 16 vCPUs (AMD EPYC, Intel Xeon).", "r²SCAN+rVV10 elastic constants in VASP, 6 runs (97 to 102 atoms): 432 to 867 s each on 16 vCPUs (AMD EPYC, Intel Xeon).", "HSE06 levels in VASP, 4 runs (97 to 102 atoms): 117 to 142 s each on 16 vCPUs (AMD EPYC).", "r²SCAN optical spectrum in VASP, 4 runs (97 to 102 atoms): 222 to 497 s each on 16 vCPUs (AMD EPYC, Intel Xeon)."]}